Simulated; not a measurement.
{"formula": "ThMn2Ge2", "space_group": "I4/mmm", "property": "phonon spectrum", "method": {"name": "harmonic phonons by finite displacements in r²SCAN", "program": "The DFT code for the forces and phonopy 4.13 for the interpolation, with our own scripts for the force constants and sums", "known_error": "In our tests on crystals that r²SCAN makes magnetic metals, the highest optical frequency at Γ, without any longitudinal shift, was typically 4% from the measured one and at worst 19% (12 crystals), but it gave a stable ferromagnet (hcp Co) a large imaginary mode in two programs."}, "notes": ["The force constants are from frozen waves at 9 distinct wavevectors, on a superlattice that is at least 11 Å across.", "The electrons are smeared by 0.15 eV, which weakens any anomaly that comes from the Fermi surface.", "The sums over the modes are given whether or not the crystal survives to each temperature, and leave out anharmonicity, thermal expansion, the electrons' part and the spins' part.", "The k-points can move a metal's low modes far: in our tests a denser mesh raised one by half in one metal, and made a large imaginary one real in another.", "An instability that the Fermi surface causes between the calculated wavevectors could be missed, as could a weak one to a uniform strain.", "The Debye temperature is that of a Debye spectrum with the same mean frequency, and can lie far from the usual one, which rests on the sound waves.", "The dispersion's lines are in the reciprocal axes of the conventional cell, and run from Γ up to the wave that doubles the primitive cell. A point with * is interpolated, which is least sure for the lowest branches, and can make a real mode imaginary.", "Wavevectors q are in the reciprocal axes of the conventional cell.", "The vibrations are calculated without spin–orbit coupling, which can shift them with such heavy atoms.", "The remaining notes are on the crystal's structure and ground state.", "r²SCAN can give a metal moments that are too large, or that the real one lacks, and can choose the wrong order.", "r²SCAN's large moments on Mn made several metals' volumes over 5% too large in our tests."], "structure": {"cell": {"a": 4.115, "c": 11.139}, "sites": [["Th", "2a", 0, 0, 0], ["Mn", "4d", 0, 0.5, 0.25], ["Ge", "4e", 0, 0, 0.3827]], "relaxed_in": "r²SCAN", "starting_structure": "a calculated one from the Materials Project"}, "values": {"has_imaginary_modes": false, "highest_frequency_cm-1": 256, "optical_frequencies_at_gamma_cm-1": [114, 115, 115, 121, 121, 190, 211, 234, 234, 235, 247, 247], "frequencies_at_zone_boundary_cm-1": {"q = (0, 0, 1)": [63, 63, 81, 96, 96, 127, 127, 141, 153, 195, 236, 236, 246, 246, 254], "q = (1/2, 0, 1/2)": [81, 93, 95, 97, 109, 110, 139, 156, 167, 216, 220, 237, 239, 240, 242], "q = (1/2, 1/2, 0)": [83, 87, 93, 96, 122, 124, 150, 178, 183, 184, 185, 240, 241, 241, 256]}, "dispersion_cm-1": {"(ζ, 0, 0)": {"ζ = 0": [0, 0, 0, 114, 115, 115, 121, 121, 190, 211, 234, 234, 235, 247, 247], "ζ = 1/4*": [52, 59, 81, 106, 112, 120, 120, 133, 187, 208, 234, 236, 238, 240, 244], "ζ = 1/2": [81, 94, 97, 97, 107, 111, 137, 158, 167, 214, 223, 234, 239, 239, 244], "ζ = 3/4*": [71, 81, 81, 101, 111, 121, 139, 146, 159, 194, 236, 237, 238, 243, 251], "ζ = 1": [63, 63, 81, 96, 96, 127, 127, 141, 153, 195, 236, 236, 246, 246, 254]}, "(ζ, ζ, 0)": {"ζ = 0": [0, 0, 0, 114, 115, 115, 121, 121, 190, 211, 234, 234, 235, 247, 247], "ζ = 1/8*": [36, 37, 66, 110, 117, 119, 121, 122, 191, 205, 234, 235, 238, 241, 246], "ζ = 1/4*": [65, 68, 99, 101, 121, 121, 128, 140, 190, 194, 226, 233, 238, 246, 246], "ζ = 3/8*": [82, 85, 93, 96, 121, 124, 146, 161, 183, 186, 206, 235, 240, 244, 253], "ζ = 1/2": [83, 87, 93, 96, 122, 124, 150, 178, 183, 184, 185, 240, 241, 241, 256]}, "(0, 0, ζ)": {"ζ = 0": [0, 0, 0, 114, 115, 115, 121, 121, 190, 211, 234, 234, 235, 247, 247], "ζ = 1/4*": [21, 21, 31, 113, 113, 115, 122, 122, 193, 203, 234, 234, 240, 247, 247], "ζ = 1/2": [40, 40, 58, 107, 107, 120, 124, 124, 186, 196, 235, 235, 246, 246, 247], "ζ = 3/4*": [56, 56, 75, 100, 100, 126, 126, 130, 167, 196, 236, 236, 246, 246, 252], "ζ = 1": [63, 63, 81, 96, 96, 127, 127, 141, 153, 195, 236, 236, 246, 246, 254]}}, "density_of_states": {"bin_width_cm-1": 20, "percent_of_modes": [0, 0, 2, 6, 14, 12, 11, 6, 6, 6, 5, 16, 15]}, "mean_frequency_cm-1": 161, "mean_frequency_by_element_cm-1": {"Th": 91, "Mn": 185, "Ge": 173}, "debye_temperature_of_the_mean_frequency_K": 310, "widest_gap_cm-1": 0, "zero_point_energy_meV_per_atom": 30.0, "vibrational_free_energy_meV_per_atom": {"50 K": 30, "100 K": 26, "200 K": 6, "298 K": -24, "600 K": -160, "1000 K": -400}, "vibrational_entropy_J_per_K_mol_atoms": {"50 K": 3.3, "100 K": 11.5, "200 K": 25.0, "298 K": 34.1, "600 K": 51.0, "1000 K": 63.7}, "isochoric_heat_capacity_J_per_K_mol_atoms": {"50 K": 7.4, "100 K": 16.2, "200 K": 22.0, "298 K": 23.6, "600 K": 24.6, "1000 K": 24.8}, "isochoric_specific_heat_at_298_K_J_per_g_K": 0.242, "mean_on_site_force_constant_N_per_m": {"Th": 122, "Mn": 121, "Ge": 143}, "rms_displacement_along_one_axis_at_298_K_Å": {"Th": 0.07, "Mn": 0.08, "Ge": 0.076}, "rms_displacement_along_one_axis_at_0_K_Å": {"Th": 0.029, "Mn": 0.044, "Ge": 0.04}, "rms_displacement_by_axis_at_298_K_Å": {"Th": {"c": 0.074, "perpendicular to c": 0.067}, "Mn": {"c": 0.079, "perpendicular to c": 0.08}, "Ge": {"c": 0.08, "perpendicular to c": 0.075}}}, "ground_state": {"method": "r²SCAN", "program": "dft", "energy_above_hull_meV_per_atom": 0, "magnetic_order": "antiferromagnetic"}, "notes_on_the_results": {"notes": ["The zone's boundary is listed only where a wave doubles the cell. The softest mode there has 75% of its kinetic energy on Th and 20% on Ge, and moves the atoms mostly perpendicular to c. Th moves furthest.", "The spectrum has no gap wider than 6 cm⁻¹.", "The forces are those of its calculated antiferromagnetic order at 0 K."]}, "run_times": {"this_property": ["r²SCAN single point, 35 runs (spin-polarised): from 20 s (10 atoms, 576 k-points) to 15 min (40 atoms, 144 k-points) on 16 vCPUs, summing to 3.1 h.", "phonopy, phonon spectrum and thermal properties from given force constants (5 atoms): 1 s on 4 vCPUs (Intel Xeon).", "phonopy, phonon density of states from given force constants (5 atoms): 2 s on 4 vCPUs (AMD EPYC).", "phonopy, phonon dispersion from given force constants (5 atoms): 1 s on 4 vCPUs (Intel Xeon).", "Together these used 49 vCPU-hours."]}}